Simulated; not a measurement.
{"series": "on amorphous InGaZnO₄ with 6.9 OH per nm²: first a precursor of Al binds at O–H and loses Me as CH₄; and in this step H₂O replaces the grafted group's Me with OH, releasing CH₄", "what_changes": "the rest of the precursor", "about": "These values are gathered from the members' own records, and the series may have further members that aren't given here. A pair of members is compared in the methods that have both. The methods disagree on it if two put it in opposite orders, each by more than any stated margin, and it's otherwise too close to tell if one is within that margin. Signs are counted likewise. A percentage is null where the mean size is within the margin. Agreement between methods doesn't show that they're right.", "quantities": [{"quantity": "the barrier from the lowest earlier minimum on the surface to the saddle, in eV", "methods_and_checks": ["Plane-wave PAW DFT on slabs in the DFT code, with no zero-point terms. A learned potential proposed the structures, r²SCAN+rVV10 converged them, and any other method is a single point on those. This sort of step missed our check against measurements. Against 4 measured apparent activation energies, of silanes with silica's OH and of water with Al–CH₃, with zero-point terms added, r²SCAN+rVV10 was off by 0.27 eV on average (31% of their mean size), and too low in 2. On the same structures the error was 0.26 eV (30%) in HSE06-D3(BJ), 0.28 eV (33%) in rev-vdW-DF2, 0.48 eV (56%) in RPBE. Of 5 differences over 0.3 eV between those cases, r²SCAN+rVV10 had the right sign in 3, and was off by 0.45 eV (55%) on average. One reference was measured in supercritical CO₂, and one is our slope through two measured rates. No barrier of a metal precursor, or on a nitride, was checked. As a rough test of energies, one molecule's ligand exchanges in r²SCAN+rVV10 released this share of a whole cycle's measured heat, which includes the film's condensation: 72% for Al₂O₃. RPBE has no dispersion term, so can put a state that dispersion binds, as it does a large adsorbed molecule, far too high. The methods' agreement is therefore also counted without it."], "members": [{"member": "AlMe₂(OiPr) monomer", "note": "It lies at whichever site of one amorphous patch its own search chose, so a difference from another member can be that of their sites.", "r²SCAN+rVV10": 1.29, "HSE06-D3(BJ)": 1.35, "rev-vdW-DF2": 1.28, "RPBE": 1.09, "ωB97M-V": 1.43}, {"member": "AlMe₂Cl monomer", "note": "Its own record lists a doubt. It counts from the gas bound at another site. It lies at whichever site of one amorphous patch its own search chose, so a difference from another member can be that of their sites.", "r²SCAN+rVV10": 1.27, "HSE06-D3(BJ)": 1.29, "rev-vdW-DF2": 1.25, "RPBE": 1.2, "ωB97M-V": 1.43}, {"member": "AlMe₃ monomer", "note": "Its own record lists a doubt. It counts from the gas bound at another site. It lies at whichever site of one amorphous patch its own search chose, so a difference from another member can be that of their sites.", "r²SCAN+rVV10": 0.81, "HSE06-D3(BJ)": 0.91, "rev-vdW-DF2": 0.84, "RPBE": 1.12, "ωB97M-V": 0.97}], "agreement": {"margin": 0.03, "all methods but RPBE": {"on_each_member's_sign": {"agree": 3, "disagree": 0}, "on_each_pair's_order": {"agree": 2, "disagree": 0, "too_close_to_tell": 1}}, "all methods": {"on_each_member's_sign": {"agree": 3, "disagree": 0}, "on_each_pair's_order": {"agree": 1, "disagree": 1, "too_close_to_tell": 1}}, "HSE06-D3(BJ) against r²SCAN+rVV10": {"on_each_member's_sign": {"agree": 3, "disagree": 0}, "on_each_pair's_order": {"agree": 2, "disagree": 0, "too_close_to_tell": 1}, "mean_difference": 0.06, "mean_absolute_difference_as_percent_of_the_mean_size": 5.3, "mean_absolute_difference_in_changes_between_members_as_percent_of_their_mean_size": 16.7}, "rev-vdW-DF2 against r²SCAN+rVV10": {"on_each_member's_sign": {"agree": 3, "disagree": 0}, "on_each_pair's_order": {"agree": 2, "disagree": 0, "too_close_to_tell": 1}, "mean_difference": 0.0, "mean_absolute_difference_as_percent_of_the_mean_size": 1.8, "mean_absolute_difference_in_changes_between_members_as_percent_of_their_mean_size": 10.4}, "ωB97M-V against r²SCAN+rVV10": {"on_each_member's_sign": {"agree": 3, "disagree": 0}, "on_each_pair's_order": {"agree": 2, "disagree": 0, "too_close_to_tell": 1}, "mean_difference": 0.153, "mean_absolute_difference_as_percent_of_the_mean_size": 13.6, "mean_absolute_difference_in_changes_between_members_as_percent_of_their_mean_size": 4.2}, "RPBE against r²SCAN+rVV10": {"on_each_member's_sign": {"agree": 3, "disagree": 0}, "on_each_pair's_order": {"agree": 1, "disagree": 0, "too_close_to_tell": 2}, "mean_difference": 0.0133, "mean_absolute_difference_as_percent_of_the_mean_size": 17.2, "mean_absolute_difference_in_changes_between_members_as_percent_of_their_mean_size": 106.2}}}, {"quantity": "the largest rise on the whole way from the reactants to the products, any desorption included, in eV", "methods_and_checks": ["Plane-wave PAW DFT on slabs in the DFT code, with no zero-point terms. A learned potential proposed the structures, r²SCAN+rVV10 converged them, and any other method is a single point on those. This sort of step missed our check against measurements. Against 4 measured apparent activation energies, of silanes with silica's OH and of water with Al–CH₃, with zero-point terms added, r²SCAN+rVV10 was off by 0.27 eV on average (31% of their mean size), and too low in 2. On the same structures the error was 0.26 eV (30%) in HSE06-D3(BJ), 0.28 eV (33%) in rev-vdW-DF2, 0.48 eV (56%) in RPBE. Of 5 differences over 0.3 eV between those cases, r²SCAN+rVV10 had the right sign in 3, and was off by 0.45 eV (55%) on average. One reference was measured in supercritical CO₂, and one is our slope through two measured rates. No barrier of a metal precursor, or on a nitride, was checked. As a rough test of energies, one molecule's ligand exchanges in r²SCAN+rVV10 released this share of a whole cycle's measured heat, which includes the film's condensation: 72% for Al₂O₃. RPBE has no dispersion term, so can put a state that dispersion binds, as it does a large adsorbed molecule, far too high. The methods' agreement is therefore also counted without it."], "members": [{"member": "AlMe₂(OiPr) monomer", "note": "It lies at whichever site of one amorphous patch its own search chose, so a difference from another member can be that of their sites.", "r²SCAN+rVV10": 1.29, "HSE06-D3(BJ)": 1.35, "rev-vdW-DF2": 1.28, "RPBE": 1.09, "ωB97M-V": 1.43}, {"member": "AlMe₂Cl monomer", "note": "Its own record lists a doubt. It counts from the gas bound at another site. It lies at whichever site of one amorphous patch its own search chose, so a difference from another member can be that of their sites.", "r²SCAN+rVV10": 1.27, "HSE06-D3(BJ)": 1.29, "rev-vdW-DF2": 1.25, "RPBE": 1.2, "ωB97M-V": 1.43}, {"member": "AlMe₃ monomer", "note": "Its own record lists a doubt. It counts from the gas bound at another site. It lies at whichever site of one amorphous patch its own search chose, so a difference from another member can be that of their sites.", "r²SCAN+rVV10": 0.81, "HSE06-D3(BJ)": 0.91, "rev-vdW-DF2": 0.84, "RPBE": 1.12, "ωB97M-V": 0.97}], "agreement": {"margin": 0.03, "all methods but RPBE": {"on_each_member's_sign": {"agree": 3, "disagree": 0}, "on_each_pair's_order": {"agree": 2, "disagree": 0, "too_close_to_tell": 1}}, "all methods": {"on_each_member's_sign": {"agree": 3, "disagree": 0}, "on_each_pair's_order": {"agree": 1, "disagree": 1, "too_close_to_tell": 1}}, "HSE06-D3(BJ) against r²SCAN+rVV10": {"on_each_member's_sign": {"agree": 3, "disagree": 0}, "on_each_pair's_order": {"agree": 2, "disagree": 0, "too_close_to_tell": 1}, "mean_difference": 0.06, "mean_absolute_difference_as_percent_of_the_mean_size": 5.3, "mean_absolute_difference_in_changes_between_members_as_percent_of_their_mean_size": 16.7}, "rev-vdW-DF2 against r²SCAN+rVV10": {"on_each_member's_sign": {"agree": 3, "disagree": 0}, "on_each_pair's_order": {"agree": 2, "disagree": 0, "too_close_to_tell": 1}, "mean_difference": 0.0, "mean_absolute_difference_as_percent_of_the_mean_size": 1.8, "mean_absolute_difference_in_changes_between_members_as_percent_of_their_mean_size": 10.4}, "ωB97M-V against r²SCAN+rVV10": {"on_each_member's_sign": {"agree": 3, "disagree": 0}, "on_each_pair's_order": {"agree": 2, "disagree": 0, "too_close_to_tell": 1}, "mean_difference": 0.153, "mean_absolute_difference_as_percent_of_the_mean_size": 13.6, "mean_absolute_difference_in_changes_between_members_as_percent_of_their_mean_size": 4.2}, "RPBE against r²SCAN+rVV10": {"on_each_member's_sign": {"agree": 3, "disagree": 0}, "on_each_pair's_order": {"agree": 1, "disagree": 0, "too_close_to_tell": 2}, "mean_difference": 0.0133, "mean_absolute_difference_as_percent_of_the_mean_size": 17.2, "mean_absolute_difference_in_changes_between_members_as_percent_of_their_mean_size": 106.2}}}, {"quantity": "the saddle's energy from the gas, in eV", "methods_and_checks": ["Plane-wave PAW DFT on slabs in the DFT code, with no zero-point terms. A learned potential proposed the structures, r²SCAN+rVV10 converged them, and any other method is a single point on those. This sort of step missed our check against measurements. Against 4 measured apparent activation energies, of silanes with silica's OH and of water with Al–CH₃, with zero-point terms added, r²SCAN+rVV10 was off by 0.27 eV on average (31% of their mean size), and too low in 2. On the same structures the error was 0.26 eV (30%) in HSE06-D3(BJ), 0.28 eV (33%) in rev-vdW-DF2, 0.48 eV (56%) in RPBE. Of 5 differences over 0.3 eV between those cases, r²SCAN+rVV10 had the right sign in 3, and was off by 0.45 eV (55%) on average. One reference was measured in supercritical CO₂, and one is our slope through two measured rates. No barrier of a metal precursor, or on a nitride, was checked. As a rough test of energies, one molecule's ligand exchanges in r²SCAN+rVV10 released this share of a whole cycle's measured heat, which includes the film's condensation: 72% for Al₂O₃. RPBE has no dispersion term, so can put a state that dispersion binds, as it does a large adsorbed molecule, far too high. The methods' agreement is therefore also counted without it."], "members": [{"member": "AlMe₂(OiPr) monomer", "note": "It lies at whichever site of one amorphous patch its own search chose, so a difference from another member can be that of their sites.", "r²SCAN+rVV10": 0.37, "HSE06-D3(BJ)": 0.5, "rev-vdW-DF2": 0.47, "RPBE": 0.85, "ωB97M-V": 0.57}, {"member": "AlMe₂Cl monomer", "note": "Its own record lists a doubt. It lies at whichever site of one amorphous patch its own search chose, so a difference from another member can be that of their sites.", "r²SCAN+rVV10": 0.32, "HSE06-D3(BJ)": 0.48, "rev-vdW-DF2": 0.46, "RPBE": 0.93, "ωB97M-V": 0.52}, {"member": "AlMe₃ monomer", "note": "Its own record lists a doubt. It lies at whichever site of one amorphous patch its own search chose, so a difference from another member can be that of their sites.", "r²SCAN+rVV10": -0.12, "HSE06-D3(BJ)": 0.14, "rev-vdW-DF2": 0.06, "RPBE": 0.85, "ωB97M-V": 0.17}], "agreement": {"margin": 0.03, "all methods but RPBE": {"on_each_member's_sign": {"agree": 2, "disagree": 1}, "on_each_pair's_order": {"agree": 2, "disagree": 0, "too_close_to_tell": 1}}, "all methods": {"on_each_member's_sign": {"agree": 2, "disagree": 1}, "on_each_pair's_order": {"agree": 1, "disagree": 1, "too_close_to_tell": 1}}, "HSE06-D3(BJ) against r²SCAN+rVV10": {"on_each_member's_sign": {"agree": 2, "disagree": 1}, "on_each_pair's_order": {"agree": 2, "disagree": 0, "too_close_to_tell": 1}, "mean_difference": 0.183, "mean_absolute_difference_as_percent_of_the_mean_size": 67.9, "mean_absolute_difference_in_changes_between_members_as_percent_of_their_mean_size": 26.5}, "rev-vdW-DF2 against r²SCAN+rVV10": {"on_each_member's_sign": {"agree": 2, "disagree": 1}, "on_each_pair's_order": {"agree": 2, "disagree": 0, "too_close_to_tell": 1}, "mean_difference": 0.14, "mean_absolute_difference_as_percent_of_the_mean_size": 51.9, "mean_absolute_difference_in_changes_between_members_as_percent_of_their_mean_size": 16.3}, "ωB97M-V against r²SCAN+rVV10": {"on_each_member's_sign": {"agree": 2, "disagree": 1}, "on_each_pair's_order": {"agree": 3, "disagree": 0}, "mean_difference": 0.23, "mean_absolute_difference_as_percent_of_the_mean_size": 85.2, "mean_absolute_difference_in_changes_between_members_as_percent_of_their_mean_size": 18.4}, "RPBE against r²SCAN+rVV10": {"on_each_member's_sign": {"agree": 2, "disagree": 1}, "on_each_pair's_order": {"agree": 1, "disagree": 1, "too_close_to_tell": 1}, "mean_difference": 0.687, "mean_absolute_difference_as_percent_of_the_mean_size": 254.3, "mean_absolute_difference_in_changes_between_members_as_percent_of_their_mean_size": 100.0}}}, {"quantity": "the adsorption energy, in eV", "methods_and_checks": ["Plane-wave PAW DFT on slabs in the DFT code, with no zero-point terms. A learned potential proposed the structures, r²SCAN+rVV10 converged them, and any other method is a single point on those. This sort of step missed our check against measurements. Against 4 measured apparent activation energies, of silanes with silica's OH and of water with Al–CH₃, with zero-point terms added, r²SCAN+rVV10 was off by 0.27 eV on average (31% of their mean size), and too low in 2. On the same structures the error was 0.26 eV (30%) in HSE06-D3(BJ), 0.28 eV (33%) in rev-vdW-DF2, 0.48 eV (56%) in RPBE. Of 5 differences over 0.3 eV between those cases, r²SCAN+rVV10 had the right sign in 3, and was off by 0.45 eV (55%) on average. One reference was measured in supercritical CO₂, and one is our slope through two measured rates. No barrier of a metal precursor, or on a nitride, was checked. As a rough test of energies, one molecule's ligand exchanges in r²SCAN+rVV10 released this share of a whole cycle's measured heat, which includes the film's condensation: 72% for Al₂O₃. RPBE has no dispersion term, so can put a state that dispersion binds, as it does a large adsorbed molecule, far too high. The methods' agreement is therefore also counted without it."], "members": [{"member": "AlMe₂(OiPr) monomer", "note": "It lies at whichever site of one amorphous patch its own search chose, so a difference from another member can be that of their sites.", "r²SCAN+rVV10": -0.93, "HSE06-D3(BJ)": -0.85, "rev-vdW-DF2": -0.81, "RPBE": -0.23, "ωB97M-V": -0.86}, {"member": "AlMe₂Cl monomer", "note": "Its own record lists a doubt. It lies at whichever site of one amorphous patch its own search chose, so a difference from another member can be that of their sites.", "r²SCAN+rVV10": -0.95, "HSE06-D3(BJ)": -0.81, "rev-vdW-DF2": -0.78, "RPBE": -0.27, "ωB97M-V": -0.91}, {"member": "AlMe₃ monomer", "note": "Its own record lists a doubt. It lies at whichever site of one amorphous patch its own search chose, so a difference from another member can be that of their sites.", "r²SCAN+rVV10": -0.93, "HSE06-D3(BJ)": -0.77, "rev-vdW-DF2": -0.77, "RPBE": -0.27, "ωB97M-V": -0.8}], "agreement": {"margin": 0.03, "all methods but RPBE": {"on_each_member's_sign": {"agree": 3, "disagree": 0}, "on_each_pair's_order": {"agree": 0, "disagree": 1, "too_close_to_tell": 2}}, "all methods": {"on_each_member's_sign": {"agree": 3, "disagree": 0}, "on_each_pair's_order": {"agree": 0, "disagree": 2, "too_close_to_tell": 1}}, "HSE06-D3(BJ) against r²SCAN+rVV10": {"on_each_member's_sign": {"agree": 3, "disagree": 0}, "on_each_pair's_order": {"agree": 0, "disagree": 0, "too_close_to_tell": 3}, "mean_difference": 0.127, "mean_absolute_difference_as_percent_of_the_mean_size": 13.5, "mean_absolute_difference_in_changes_between_members_as_percent_of_their_mean_size": null}, "rev-vdW-DF2 against r²SCAN+rVV10": {"on_each_member's_sign": {"agree": 3, "disagree": 0}, "on_each_pair's_order": {"agree": 0, "disagree": 0, "too_close_to_tell": 3}, "mean_difference": 0.15, "mean_absolute_difference_as_percent_of_the_mean_size": 16.0, "mean_absolute_difference_in_changes_between_members_as_percent_of_their_mean_size": null}, "ωB97M-V against r²SCAN+rVV10": {"on_each_member's_sign": {"agree": 3, "disagree": 0}, "on_each_pair's_order": {"agree": 0, "disagree": 0, "too_close_to_tell": 3}, "mean_difference": 0.08, "mean_absolute_difference_as_percent_of_the_mean_size": 8.5, "mean_absolute_difference_in_changes_between_members_as_percent_of_their_mean_size": null}, "RPBE against r²SCAN+rVV10": {"on_each_member's_sign": {"agree": 3, "disagree": 0}, "on_each_pair's_order": {"agree": 0, "disagree": 0, "too_close_to_tell": 3}, "mean_difference": 0.68, "mean_absolute_difference_as_percent_of_the_mean_size": 72.6, "mean_absolute_difference_in_changes_between_members_as_percent_of_their_mean_size": null}}}, {"quantity": "the reaction energy, in eV", "methods_and_checks": ["Plane-wave PAW DFT on slabs in the DFT code, with no zero-point terms. A learned potential proposed the structures, r²SCAN+rVV10 converged them, and any other method is a single point on those. This sort of step missed our check against measurements. Against 4 measured apparent activation energies, of silanes with silica's OH and of water with Al–CH₃, with zero-point terms added, r²SCAN+rVV10 was off by 0.27 eV on average (31% of their mean size), and too low in 2. On the same structures the error was 0.26 eV (30%) in HSE06-D3(BJ), 0.28 eV (33%) in rev-vdW-DF2, 0.48 eV (56%) in RPBE. Of 5 differences over 0.3 eV between those cases, r²SCAN+rVV10 had the right sign in 3, and was off by 0.45 eV (55%) on average. One reference was measured in supercritical CO₂, and one is our slope through two measured rates. No barrier of a metal precursor, or on a nitride, was checked. As a rough test of energies, one molecule's ligand exchanges in r²SCAN+rVV10 released this share of a whole cycle's measured heat, which includes the film's condensation: 72% for Al₂O₃. RPBE has no dispersion term, so can put a state that dispersion binds, as it does a large adsorbed molecule, far too high. The methods' agreement is therefore also counted without it."], "members": [{"member": "AlMe₂(OiPr) monomer", "note": "It lies at whichever site of one amorphous patch its own search chose, so a difference from another member can be that of their sites.", "r²SCAN+rVV10": -1.45, "HSE06-D3(BJ)": -1.33, "rev-vdW-DF2": -1.37, "RPBE": -1.34, "ωB97M-V": -1.4}, {"member": "AlMe₂Cl monomer", "note": "Its own record lists a doubt. It lies at whichever site of one amorphous patch its own search chose, so a difference from another member can be that of their sites.", "r²SCAN+rVV10": -1.49, "HSE06-D3(BJ)": -1.36, "rev-vdW-DF2": -1.31, "RPBE": -1.27, "ωB97M-V": -1.45}, {"member": "AlMe₃ monomer", "note": "Its own record lists a doubt. It lies at whichever site of one amorphous patch its own search chose, so a difference from another member can be that of their sites.", "r²SCAN+rVV10": -1.79, "HSE06-D3(BJ)": -1.64, "rev-vdW-DF2": -1.72, "RPBE": -1.62, "ωB97M-V": -1.69}], "agreement": {"margin": 0.03, "all methods but RPBE": {"on_each_member's_sign": {"agree": 3, "disagree": 0}, "on_each_pair's_order": {"agree": 2, "disagree": 1}}, "all methods": {"on_each_member's_sign": {"agree": 3, "disagree": 0}, "on_each_pair's_order": {"agree": 2, "disagree": 1}}, "HSE06-D3(BJ) against r²SCAN+rVV10": {"on_each_member's_sign": {"agree": 3, "disagree": 0}, "on_each_pair's_order": {"agree": 2, "disagree": 0, "too_close_to_tell": 1}, "mean_difference": 0.133, "mean_absolute_difference_as_percent_of_the_mean_size": 8.5, "mean_absolute_difference_in_changes_between_members_as_percent_of_their_mean_size": 8.8}, "rev-vdW-DF2 against r²SCAN+rVV10": {"on_each_member's_sign": {"agree": 3, "disagree": 0}, "on_each_pair's_order": {"agree": 2, "disagree": 1}, "mean_difference": 0.11, "mean_absolute_difference_as_percent_of_the_mean_size": 7.0, "mean_absolute_difference_in_changes_between_members_as_percent_of_their_mean_size": 32.4}, "ωB97M-V against r²SCAN+rVV10": {"on_each_member's_sign": {"agree": 3, "disagree": 0}, "on_each_pair's_order": {"agree": 3, "disagree": 0}, "mean_difference": 0.0633, "mean_absolute_difference_as_percent_of_the_mean_size": 4.0, "mean_absolute_difference_in_changes_between_members_as_percent_of_their_mean_size": 17.6}, "RPBE against r²SCAN+rVV10": {"on_each_member's_sign": {"agree": 3, "disagree": 0}, "on_each_pair's_order": {"agree": 2, "disagree": 1}, "mean_difference": 0.167, "mean_absolute_difference_as_percent_of_the_mean_size": 10.6, "mean_absolute_difference_in_changes_between_members_as_percent_of_their_mean_size": 32.4}}}]}